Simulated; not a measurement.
{"formula": "CaTe", "space_group": "Fm-3m", "property": "the elastic constants, and the bulk, shear and Young's moduli", "method": {"name": "small strains, starting from the crystal as relaxed in revPBE+D3", "program": "our DFT code", "run_in": "revPBE+D3", "as_run": ["Our DFT code strained the relaxed crystal, in revPBE+D3."], "in_general": "The cell is strained slightly along each independent direction, its atoms are relaxed, and the elastic constants are read from the stresses, in the ground state's own method and magnetic order. The moduli are Hill's means for a dense polycrystal at 0 K. They say how a perfect crystal gives at first, and nothing of when it yields or breaks. Our DFT code, VASP or ABINIT gives the forces and stresses, and our own scripts fit the constants to them. Outside our DFT code they also relax the atoms, and they correct VASP's stress for its cutoff."}, "notes": ["Our DFT code strained the relaxed crystal, in revPBE+D3."], "values": {"bulk_modulus_in_GPa": 42, "shear_modulus_in_GPa": 27, "Young's_modulus_in_GPa": 67}, "structure": {"cell": {"a": 6.265}, "sites": [["Ca", "4a", 0, 0, 0], ["Te", "4b", 0.5, 0.5, 0.5]], "relaxed_in": "revPBE+D3", "starting_structure": "a measured one from the Crystallography Open Database"}, "notes_on_the_results": {"notes": ["Elastic constants in GPa (atoms relaxed under strains of about 1%): C₁₁ = 105, C₁₂ = 10.3, C₄₄ = 18.6.", "A polycrystal, by Hill's mean: bulk modulus 41.9 GPa, shear modulus 27.4 GPa, Young's modulus 67.4 GPa, Poisson's ratio 0.23."]}, "run_times": {"this_calculation": ["Our DFT code, revPBE+D3 relaxation in a fixed cell for the elastic constants, 2 runs (2 atoms, 7×7×7 k-mesh, 1 step): 1 s each on 4 vCPUs (AMD EPYC)."]}}